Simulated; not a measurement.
{"reaction": "InH2(NHMe) → InH + MeNH2", "what": "Reductive elimination of H–NHMe from dihydrido(methylamido)indium, in the gas", "ligands": {"NHMe": "methylamido"}, "about": "Each species is calculated as one uncharged molecule in vacuum, in its lowest form found, whatever its form in a real solid, liquid or vapour. Molecules are chosen to fill series, and some have never been made.", "series": ["Reductive elimination of H–NHMe from MH2(NHMe), in the gas", "Reductive elimination of H–X from InH2X, in the gas"], "method": {"program": "The DFT code, in Gaussian basis sets, with all electrons and scalar relativity (X2C).", "structures": "Shapes, conformers and spins were searched with the learned potential OrbMol-v2. The lowest few of each spin were then relaxed in PBE0-D3(BJ), which also gave the harmonic vibrations. That used x2c-TZVPPall on C and H, and the energies' basis on other atoms.", "energies": "Single points on those structures, each with a search for lower electronic states, in x2c-TZVPPall (quadruple zeta from K on) with added diffuse functions, and with no counterpoise correction. Open shells are unrestricted, and so is a singlet where that lowers it. Each species has the spin that is lowest in ωB97M-V, which is the main method. ωB97M(2) is a double hybrid.", "CCSD(T)": "On restricted Hartree–Fock orbitals, in x2c-TZVPPall, plus MP2's change on going to x2c-QZVPPall with added diffuse functions. Hf to Hg instead have cc-pwCVTZ-PP and cc-pwCVQZ-PP, with core potentials. The valence is correlated, with any shells just under it, and the rest is frozen. It isn't extrapolated to a complete basis.", "thermal_terms": "An ideal gas at 1 bar, of rigid rotors with PBE0-D3(BJ)'s unscaled harmonic vibrations. The entropy of modes under about 100 cm⁻¹ is damped by Grimme's formula. Only one conformer counts, so entropies and free energies of floppy molecules are rough. All the methods share these terms, and the spin–orbit shift.", "charges_and_bond_orders": "Intrinsic charges and spin populations come from the DFT code's own form of intrinsic atomic orbitals, and bond orders are Wiberg–Mayer indices in similar orbitals.", "spin_orbit_coupling": "Its shift is that of self-consistent two-component PBE0, in a triple-zeta basis with spin–orbit core potentials on heavy atoms. A light degenerate radical has its first-order lowering instead, and a free F, Cl or Br atom has its hydride's shift plus that lowering (an atom's from the DFT code's built-in PBE atom)."}, "check_against_measurements": "This reaction counts as unchecked, as the check had too few cases like it. On 16 measured enthalpies of reductive elimination (of H2, CH4, SiH4 or a halogen, mostly from groups 13 and 14), ωB97M-V is off by a mean of 11 kJ/mol (3.7%), and passes the marks that were set beforehand.", "check_of_the_search": "Of 139 random reactions that were searched again, with 2.5 times the effort and other random starts, 0 of 263 species and 2 of 32 saddles came out over 4 kJ/mol lower. The largest fall in a barrier was 41 kJ/mol (13%). The reaction enthalpies moved by a mean of 0.1 kJ/mol (0.04%). That leaves out 1 whose repeat hadn't ended.", "products_less_reactants": {"enthalpy_at_298_K_kJ_per_mol": {"ωB97M-V": 25.7, "PBE0-D3(BJ)": 22.9, "r²SCAN-D4": 34.9, "ωB97M(2)": 25.8, "CCSD(T)": 15.2}, "agreement": "The 5 values agree on its sign. They span 20 kJ/mol, or 77% of ωB97M-V's.", "its_parts_kJ_per_mol": {"ωB97M-V electronic energy": 17.5, "spin–orbit shift": 0.0, "PBE0-D3(BJ) zero-point energy": 5.8, "heating to 298 K": 2.4}, "PBE0-D3(BJ)_entropy_at_298_K_J_per_mol_K": 130, "ωB97M-V_Gibbs_energy_at_1_bar_kJ_per_mol": {"298 K": -13, "500 K": -39, "700 K": -64}, "D3(BJ)_dispersion's_part_of_PBE0's_value_kJ_per_mol": 5.4}, "barrier": {"path": "One step, in the reactant's spin, in which a hydrogen moves from the centre to the ligand, which leaves. No other mechanism was searched, and one may be faster.", "search": "It's the lowest found in 16 tries with the learned potential OrbMol-v2, refined in PBE0-D3(BJ). It was followed downhill to both sides in PBE0-D3(BJ) too.", "check_against_measurements": "This reaction counts as unchecked, as the check had too few cases like it. A check on 9 measured activation energies (of β-hydride elimination from alkyls of B, Al and Ga, and of the decay of SiH4, Si2H6 and GeH4) missed its marks, as only 5 gave a saddle in PBE0. With ωB97M-V added for such saddles, 9 of the same cases give one, and ωB97M-V is off by a mean of 10 kJ/mol (6.3%), and most on Si2H6, whose saddle lies under its products. Its changes between like molecules are 83% off, and too few are clear for a verdict.", "from_the_separate_reactants_to_the_saddle_without_tunnelling": {"enthalpy_at_298_K_kJ_per_mol": {"ωB97M-V": 211.0, "PBE0-D3(BJ)": 190.0, "r²SCAN-D4": 178.2, "ωB97M(2)": 206.8, "CCSD(T)": 192.7}, "agreement": "The 5 values agree on its sign. They span 33 kJ/mol, or 16% of ωB97M-V's.", "its_parts_kJ_per_mol": {"ωB97M-V electronic energy": 216.9, "spin–orbit shift": 0.1, "PBE0-D3(BJ) zero-point energy": -5.5, "heating to 298 K": -0.5}, "PBE0-D3(BJ)_entropy_at_298_K_J_per_mol_K": 5, "ωB97M-V_Gibbs_energy_at_1_bar_kJ_per_mol": {"298 K": 209, "500 K": 209, "700 K": 209}, "D3(BJ)_dispersion's_part_of_PBE0's_value_kJ_per_mol": -0.1}, "saddle_in_PBE0-D3(BJ)": {"imaginary_wavenumber_cm⁻¹": 1256, "breaking": [{"bond": "In–H", "length_Å": 1.792, "order": 0.68}, {"bond": "In–N", "length_Å": 2.201, "order": 0.85}], "forming": [{"bond": "N–H", "length_Å": 1.639, "order": 0.27}], "moving_hydrogen's_intrinsic_charge_e": 0.04, "centre's_intrinsic_charge_e": 0.41, "atoms_Å": "In 0.000 0.000 0.000; H 0.670 -1.085 1.258; H 0.341 0.862 -1.480; C 3.014 0.557 1.486; N 1.597 0.246 1.494; H 3.397 0.506 0.466; H 3.603 -0.135 2.098; H 3.208 1.572 1.857; H 1.221 0.271 2.436"}}, "rates": {"method": "Transition-state theory for this one path, with no tunnelling or recrossing. It's capped where the step or its reverse would outrun the collisions of hard spheres 5 Å across. It's the forward rate alone, in the high-pressure limit, so a small molecule at a reactor's pressure can be far slower, and a surface far faster. The rates aren't checked against measurements, and an error of 10 kJ/mol changes one 8-fold at 300 °C. The methods share their entropies, whose error can be tenfold too, and isn't in the spread.", "200 °C": {"log10_of_the_rate_per_s": {"ωB97M-V": -10.1, "PBE0-D3(BJ)": -7.8, "r²SCAN-D4": -6.5, "ωB97M(2)": -9.6, "CCSD(T)": -8.1}, "spread_across_methods_in_powers_of_ten": 3.6, "in_ωB97M-V": {"set_by": "the saddle", "ΔH_kJ_per_mol": 210, "log10_of_the_prefactor_of_exp(−ΔH/RT)_per_s": 13.1}}, "300 °C": {"log10_of_the_rate_per_s": {"ωB97M-V": -6.0, "PBE0-D3(BJ)": -4.1, "r²SCAN-D4": -3.0, "ωB97M(2)": -5.6, "CCSD(T)": -4.3}, "spread_across_methods_in_powers_of_ten": 3.0, "in_ωB97M-V": {"set_by": "the saddle", "ΔH_kJ_per_mol": 209, "log10_of_the_prefactor_of_exp(−ΔH/RT)_per_s": 13.1}}, "400 °C": {"log10_of_the_rate_per_s": {"ωB97M-V": -3.1, "PBE0-D3(BJ)": -1.5, "r²SCAN-D4": -0.5, "ωB97M(2)": -2.8, "CCSD(T)": -1.7}, "spread_across_methods_in_powers_of_ten": 2.5, "in_ωB97M-V": {"set_by": "the saddle", "ΔH_kJ_per_mol": 209, "log10_of_the_prefactor_of_exp(−ΔH/RT)_per_s": 13.1}}}, "species": [{"species": "InH2(NHMe)", "name": "dihydrido(methylamido)indium", "formula": "CH6InN", "spin": "singlet", "starts_relaxed": {"by the learned potential": 24, "by DFT, until clearly higher": 1}, "in_PBE0-D3(BJ)": {"bonds_to_the_centre": [{"ligand": "H", "count": 2, "distances_Å": {"In–H": 1.712}, "bond_order": 0.93, "relaxed_force_constant_N_per_m": 196, "ligand's_intrinsic_charge_e": -0.17}, {"ligand": "NHMe", "count": 1, "distances_Å": {"In–N": 2.012}, "bond_order": 1.03, "relaxed_force_constant_N_per_m": 302, "ligand's_intrinsic_charge_e": -0.34}], "angles_degrees": {"H–In–H": [131], "H–In–N": [114, 115]}, "centre's_charge_e": {"intrinsic": 0.69, "Bader": 1.23}, "dipole_moment_D": 0.39, "highest_filled_level_eV": -6.34, "orbital_gap_eV": 5.19, "zero_point_energy_kJ_per_mol": 171.5, "entropy_at_298_K_J_per_mol_K": 318, "strongest_harmonic_infrared_bands_[cm⁻¹,km/mol]": [[457, 137], [531, 197], [1141, 90], [1845, 319], [2990, 119]], "atoms_Å": "In 0.000 0.000 0.000; H -1.437 -0.674 0.643; H 0.389 0.523 -1.585; C 2.823 0.765 1.067; N 1.507 0.227 1.314; H 2.919 1.052 0.017; H 3.620 0.040 1.274; H 3.032 1.661 1.664; H 1.375 -0.055 2.272"}}, {"species": "InH", "name": "indium monohydride", "formula": "HIn", "spin": "singlet", "spins_tried": ["singlet", "triplet"], "starts_relaxed": {"by the learned potential": 14, "by DFT, until clearly higher": 2}, "in_PBE0-D3(BJ)": {"bonds_to_the_centre": [{"ligand": "H", "count": 1, "distances_Å": {"In–H": 1.851}, "bond_order": 0.94, "relaxed_force_constant_N_per_m": 124, "ligand's_intrinsic_charge_e": -0.24}], "centre's_charge_e": {"intrinsic": 0.24, "Bader": 0.5}, "dipole_moment_D": 0.8, "highest_filled_level_eV": -5.7, "orbital_gap_eV": 3.95, "zero_point_energy_kJ_per_mol": 8.7, "entropy_at_298_K_J_per_mol_K": 208, "strongest_harmonic_infrared_bands_[cm⁻¹,km/mol]": [[1454, 933]], "atoms_Å": "In 0.000 0.000 0.000; H -0.971 0.899 1.295"}}, {"species": "MeNH2", "name": "methylamine", "formula": "CH5N", "smiles": "CN", "spin": "singlet"}], "run_times": ["search over shapes, conformers and spins, with the learned potential OrbMol-v2, 3 runs (2 to 9 atoms): 8 to 35 s each on 4 vCPUs (AMD EPYC, Intel Xeon).", "PBE0-D3(BJ) relaxations and vibrations, in the DFT code, 3 runs (2 to 9 atoms): 18 to 112 s each on 4 vCPUs (AMD EPYC).", "single points in four functionals, with PBE0's charges and bond orders, in the DFT code, 4 runs (2 to 9 atoms): 11 to 111 s each on 4 vCPUs (AMD EPYC).", "PBE0 single points without and with spin–orbit coupling, in the DFT code, 4 runs (2 to 9 atoms): 3 to 7 s each on 4 vCPUs (AMD EPYC).", "CCSD(T) in a triple-zeta basis, and MP2 in a quadruple-zeta one, in the DFT code, 2 runs (9 atoms): 19 to 22 s each on 8 vCPUs (AMD EPYC).", "CCSD(T) in a triple-zeta basis, and MP2 in a quadruple-zeta one, in the DFT code, 2 runs (2 to 7 atoms): 5 to 6 s each on 4 vCPUs (AMD EPYC).", "search for the saddle point, with the learned potential OrbMol-v2 (9 atoms): 98 s on 4 vCPUs (AMD EPYC).", "PBE0-D3(BJ) saddle search and vibrations, in the DFT code (9 atoms): 213 s on 4 vCPUs (AMD EPYC)."]}